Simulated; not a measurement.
{"formula": "Na3YSc2Te6", "space_group": "C2/m", "property": "relaxed structure and formation energy", "method": {"name": "r²SCAN+rVV10", "program": "dft"}, "notes": ["A learned potential took the relaxation's first steps, and DFT finished it. No distortion of lower symmetry was looked for, except any that an order of spins or orbitals brings, so the crystal may be unstable against one.", "The values with spin–orbit coupling rest on a further run, with no atom moved. All the others leave it out.", "The hull is built from a list of measured and predicted phases of these elements, in the same method. Most of those were relaxed by a learned potential and then loosely by DFT, which in a few left the potential's cell as it was.", "In our tests the cohesive energies of 22 transition metals missed by 0.4 eV per atom on average, and a compound carries its elements' errors in proportion.", "A label such as Na1 counts that element's sites, in the structure's order.", "The formation energy is relative to bcc Na, hcp Y (ferromagnetic in r²SCAN+rVV10, unlike the real metal; the moments lower that metal by about 40 meV per Y atom), hcp Sc (ferromagnetic in r²SCAN+rVV10, unlike the real metal; the moments lower that metal by about 40 meV per Sc atom) and trigonal Te.", "Our list of phases has no other structure of this formula, so none was compared.", "Without spin–orbit coupling, a narrow gap in r²SCAN+rVV10 of a compound of Sb, Te, Hg or Tl can be too wide as well as too narrow.", "With spin–orbit coupling a gap in r²SCAN+rVV10 is usually too narrow, so it needn't be nearer the real one than the gap without."], "structure": {"cell": {"a": 7.405, "b": 12.828, "c": 7.816, "beta": 108.43}, "sites": [["Na", "2a", 0, 0, 0], ["Na", "4g", 0, 0.3376, 0], ["Y", "2d", 0, 0.5, 0.5], ["Sc", "4h", 0, 0.1674, 0.5], ["Te", "4i", 0.2304, 0, 0.7266], ["Te", "8j", 0.2484, 0.3275, 0.7274]], "relaxed_in": "r²SCAN+rVV10", "before_relaxation": {"source": "a calculated one from the Alexandria database", "space_group": "C2/m", "cell": {"a": 7.455, "b": 12.917, "c": 7.941, "beta": 108.3}, "sites": [["Na", "2a", 0, 0, 0], ["Na", "4g", 0, 0.3377, 0], ["Y", "2d", 0, 0.5, 0.5], ["Sc", "4h", 0, 0.1675, 0.5], ["Te", "4i", 0.2291, 0, 0.7234], ["Te", "8j", 0.2477, 0.3274, 0.7243]]}}, "values": {"formation_energy_eV_per_atom": -1.46, "energy_above_hull_meV_per_atom": 5, "cohesive_energy_eV_per_atom": 4.06, "band_gap_eV": 1.11, "gap_is_direct": false, "least_direct_gap_eV": 1.72, "density_g_per_cm3": 4.78, "volume_Å3_per_atom": 29.35, "magnetic_order": "none", "formation_energy_with_spin_orbit_eV_per_atom": -1.452, "band_gap_with_spin_orbit_eV": 0.82, "least_direct_gap_with_spin_orbit_eV": 1.43, "dimensions_of_bonding": 3, "is_polar": false, "nearest_neighbours_Å": {"Sc–Te": 2.95, "Y–Te": 3.06, "Na–Te": 3.13}, "neighbours": {"Na1": "6 Te (2 at 3.13 and 4 at 3.22 Å) [NaTe₆ octahedron, angles 83 to 97°]", "Na2": "6 Te (2 at 3.16, 2 at 3.19 and 2 at 3.23 Å) [NaTe₆ octahedron, angles 82 to 99°]", "Y": "6 Te at 3.06 Å [YTe₆ octahedron]", "Sc": "6 Te (4 at 2.95 and 2 at 2.96 Å) [ScTe₆ octahedron]", "Te1": "2 Sc at 2.96 Å, 1 Y at 3.06 Å and 3 Na (1 at 3.13 and 2 at 3.19 Å)", "Te2": "2 Sc at 2.95 Å, 1 Y at 3.06 Å and 3 Na (1 at 3.16, 1 at 3.22 and 1 at 3.23 Å)"}, "lowest_mixture_of_other_formulas": [{"formula": "NaScTe2", "space_group": "R-3m", "share_of_atoms": 0.667, "formation_energy_eV_per_atom": -1.409, "structure_is_by_analogy": true}, {"formula": "NaYTe2", "space_group": "R-3m", "share_of_atoms": 0.333, "formation_energy_eV_per_atom": -1.577, "structure_is_by_analogy": true}], "energy_above_that_mixture_meV_per_atom": 5}, "notes_on_the_results": {"notes": ["Through its 6 Te, each Na shares edges with 6 Na, 2 Y and 4 Sc, and corners with 2 Y and 4 Sc. Through its 6 Te, Y shares edges with 6 Na and 6 Sc, and corners with 6 Na. Through its 6 Te, Sc shares edges with 6 Na, 3 Y and 3 Sc, and corners with 6 Na.", "No moments survive from a start with parallel spins.", "The band gap is indirect, from Γ to the zone-boundary point k = (0, 1, 0). The least direct gap lies at Γ. Here k is in the reciprocal axes of the conventional cell."], "on_the_method": {"known_error": "On compounds with a large volume per atom in our tests, it missed measured formation enthalpies by 0.06 eV per atom and volumes by 1.7% on average. Its competing phases and elements may have used any of our builds. Put on one zero, their energies agreed within 0.13 meV per atom in nine of ten, but about one magnetic run in fifty ended in another state."}}, "run_times": {"relaxation_and_ground_state": ["The learned potential PET-MAD, first guess at the structure, which DFT may not use (12 atoms): 10 s on 4 vCPUs (AMD EPYC).", "r²SCAN+rVV10 single point, 2 runs (12 atoms, 3×3×3 k-mesh): 21 s and 42 s (spin-polarised) on 4 vCPUs (Intel Xeon).", "r²SCAN+rVV10 single point (12 atoms, 5×5×5 k-mesh): 10 s on 16 vCPUs (Intel Xeon).", "r²SCAN+rVV10 relaxation (12 atoms, 3×3×3 k-mesh, 4 steps): 9 s on 16 vCPUs (Intel Xeon).", "r²SCAN+rVV10 single point with band energies, 2 runs (12 atoms, 3×3×3 k-mesh): 7 s (bands at 32 k-points) and 12 s (bands at 69 k-points) on 16 vCPUs (Intel Xeon).", "r²SCAN+rVV10 single point with band energies (12 atoms, 3×3×3 k-mesh, bands at 15 k-points): 30 s on 4 vCPUs (Intel Xeon).", "r²SCAN+rVV10+SOC single point with band energies, 2 runs (12 atoms, 3×3×3 k-mesh): 14 s (bands at 10 k-points) and 21 s (with a search for the band edges over many further k-points) on 16 vCPUs (Intel Xeon).", "Together these used 26 vCPU-minutes."]}}